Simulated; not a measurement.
{"material": "amorphous Hf₀.₆Ga₀.₄O₁.₈ on monolayer WS₂", "family": "amorphous insulators on monolayer channels", "design": {"channel": "WS2", "host": "Hf", "guest": "Ga", "share": 0.4, "nitrogen": 0}, "what": "one cell of amorphous Hf₀.₆Ga₀.₄O₁.₈", "formula": "Ga16Hf24O72", "method": "Quenched from the melt with the learned potential PET-MAD, which also gave the vibrations, and relaxed with its cell in r²SCAN (our DFT code). The gap with vibrations is from one snapshot, so its difference from the gap at rest is noisy. A gap is at Γ. It passes over one filled level for every 20 anions, and up to as many empty ones that are spread over fewer than ten atoms. The optical permittivity is from r²SCAN in VASP.", "check_against_measurements": {"summary": "This method failed its check, against 20 barriers for holes by photoemission on MoS₂ and WS₂ of one or more layers. A change of insulator was 1.31 eV off (root mean square), where 0.5 was allowed and predicting no change gives 1.28. The values were 1.0 eV off, and the worst, one each of TiO₂ and ZnO, 2.5 eV. Three changes of channel on silica were 0.95 eV off, against 0.57. Six conduction edges by internal photoemission were from 0.4 eV too low to 1.4 eV too high. These figures are from before hydrogen was tethered to the anions in the melt. The channel's gap, which the barrier for electrons subtracts, is unchecked, as are the density, the permittivity and the bonds.", "properties": {}}, "caveats": ["By our own rule, a cell is partly crystallised if its cations' strongest Bragg peak is over half a perfect crystal's. Glassy ones have 0.15 to 0.4 of it, and some lie between.", "The hybrid's gaps of these glasses can miss those of real films by about 2 eV either way. Silica's is 9.9 eV against a measured 8.9 (Afanas'ev and Stesmans, 2000)."], "quench_ps": 14.4, "partly_crystallised": false, "density_g_cm3": 7.501, "optical_permittivity_zz": 3.884, "gap_ev": {"r2scan": 3.976, "hse06": 5.058, "dielectric_dependent_pbe0": 5.878, "dielectric_dependent_pbe0_with_vibrations": 5.591}, "cations": {"Ga": {"anions_around": 4.5, "median_bond_angstrom": 1.885}, "Hf": {"anions_around": 6.458, "median_bond_angstrom": 2.113}}, "largest_force_left_ev_angstrom": 0.049, "structure_from_learned_potential": {"lattice_angstrom": [[11.364, 0.0, 0.0], [0.0, 11.364, 0.0], [0.0, 0.0, 11.364]], "sites_fractional": [["O", 0.9889, 0.4208, 0.1164], ["O", 0.1769, 0.7915, 0.8113], ["O", 0.9498, 0.7933, 0.8925], ["O", 0.2009, 0.5703, 0.2255], ["Hf", 0.5543, 0.2982, 0.7679], ["Hf", 0.4256, 0.1456, 0.3274], ["Ga", 0.4301, 0.5441, 0.4641], ["Hf", 0.582, 0.1959, 0.0414], ["O", 0.4232, 0.5313, 0.1573], ["O", 0.0486, 0.4987, 0.7068], ["O", 0.4227, 0.3191, 0.0425], ["Hf", 0.8494, 0.1884, 0.8883], ["O", 0.3084, 0.0503, 0.2294], ["O", 0.834, 0.8486, 0.6342], ["O", 0.461, 0.5349, 0.6154], ["Hf", 0.9928, 0.8284, 0.5181], ["Ga", 0.4007, 0.0413, 0.8495], ["O", 0.1251, 0.3622, 0.2755], ["O", 0.9005, 0.721, 0.4067], ["Ga", 0.9022, 0.8148, 0.262], ["O", 0.9434, 0.1591, 0.7339], ["Ga", 0.8818, 0.0723, 0.4027], ["O", 0.8953, 0.3676, 0.5927], ["Hf", 0.2851, 0.1262, 0.5903], ["O", 0.7876, 0.5854, 0.5547], ["O", 0.2922, 0.1202, 0.9414], ["Hf", 0.8783, 0.694, 0.0152], ["O", 0.5364, 0.6309, 0.9492], ["O", 0.6187, 0.7329, 0.6925], ["O", 0.5441, 0.0053, 0.3814], ["O", 0.5774, 0.5155, 0.3833], ["O", 0.1007, 0.0584, 0.1536], ["O", 0.7136, 0.7815, 0.9713], ["Ga", 0.0797, 0.4397, 0.9763], ["O", 0.6332, 0.7775, 0.4425], ["O", 0.5283, 0.1401, 0.88], ["O", 0.252, 0.838, 0.2946], ["O", 0.742, 0.1246, 0.0236], ["O", 0.0143, 0.1406, 0.3428], ["Hf", 0.0222, 0.2247, 0.1709], ["Hf", 0.3351, 0.6968, 0.2209], ["Hf", 0.0312, 0.5332, 0.2672], ["O", 0.1747, 0.7882, 0.5604], ["Hf", 0.8028, 0.4094, 0.1567], ["O", 0.3115, 0.9949, 0.7196], ["O", 0.5032, 0.7759, 0.2046], ["O", 0.0441, 0.4955, 0.4431], ["O", 0.7778, 0.1475, 0.5139], ["Hf", 0.7315, 0.6337, 0.3894], ["O", 0.3717, 0.2386, 0.7472], ["Hf", 0.5375, 0.7946, 0.0316], ["Ga", 0.7584, 0.2905, 0.6052], ["Hf", 0.3026, 0.3068, 0.9049], ["O", 0.8914, 0.3636, 0.8541], ["O", 0.1292, 0.3287, 0.8633], ["O", 0.377, 0.7133, 0.7699], ["O", 0.3386, 0.7404, 0.0502], ["Hf", 0.5145, 0.5967, 0.7588], ["Ga", 0.7776, 0.4787, 0.8592], ["O", 0.4365, 0.1424, 0.5205], ["Hf", 0.5244, 0.4685, 0.0217], ["Hf", 0.2852, 0.4087, 0.1719], ["O", 0.7765, 0.5307, 0.0191], ["Ga", 0.286, 0.8295, 0.6802], ["O", 0.2378, 0.9878, 0.4852], ["O", 0.4114, 0.8401, 0.5675], ["O", 0.8332, 0.5032, 0.2966], ["Hf", 0.1713, 0.3497, 0.4482], ["O", 0.6384, 0.9956, 0.6124], ["O", 0.5047, 0.1274, 0.17], ["O", 0.6245, 0.3795, 0.1608], ["Hf", 0.0343, 0.6763, 0.7965], ["Ga", 0.2976, 0.8198, 0.4496], ["O", 0.4427, 0.4336, 0.8528], ["O", 0.642, 0.3404, 0.9412], ["Ga", 0.6018, 0.1272, 0.5038], ["O", 0.9727, 0.1927, 0.0071], ["O", 0.3062, 0.4421, 0.4517], ["O", 0.5938, 0.2277, 0.368], ["Hf", 0.0241, 0.3204, 0.7197], ["Ga", 0.2439, 0.1035, 0.0917], ["Hf", 0.6326, 0.8875, 0.2873], ["Ga", 0.3086, 0.7742, 0.9032], ["Ga", 0.9481, 0.5307, 0.5724], ["Ga", 0.5724, 0.8476, 0.5783], ["O", 0.9673, 0.6701, 0.1756], ["O", 0.0298, 0.8901, 0.3474], ["O", 0.5977, 0.2906, 0.5929], ["O", 0.1537, 0.2611, 0.608], ["Ga", 0.5563, 0.3712, 0.312], ["O", 0.84, 0.6211, 0.805], ["O", 0.7977, 0.9595, 0.3207], ["Hf", 0.7784, 0.9444, 0.0065], ["O", 0.8529, 0.2565, 0.2115], ["O", 0.742, 0.7393, 0.2446], ["O", 0.7232, 0.2099, 0.749], ["O", 0.951, 0.0021, 0.5408], ["Ga", 0.7795, 0.7006, 0.6765], ["O", 0.3723, 0.6757, 0.3961], ["O", 0.435, 0.8968, 0.9205], ["O", 0.651, 0.4677, 0.7584], ["O", 0.402, 0.3219, 0.2788], ["Hf", 0.8161, 0.024, 0.6653], ["O", 0.2453, 0.1901, 0.4061], ["O", 0.98, 0.6884, 0.6278], ["Hf", 0.1557, 0.0164, 0.3257], ["O", 0.0213, 0.5851, 0.9472], ["O", 0.6302, 0.9342, 0.107], ["O", 0.8157, 0.0054, 0.8431], ["O", 0.8947, 0.8675, 0.1049], ["O", 0.2025, 0.2634, 0.0941], ["O", 0.2412, 0.4619, 0.0016]]}, "structure_after_r2scan": {"lattice_angstrom": [[11.188, 0.036, 0.035], [0.036, 11.123, -0.372], [0.035, -0.372, 11.667]], "sites_fractional": [["O", 0.9894, 0.4236, 0.1147], ["O", 0.1707, 0.7965, 0.8155], ["O", 0.9359, 0.8035, 0.9119], ["O", 0.1992, 0.5743, 0.2322], ["Hf", 0.5542, 0.2889, 0.7731], ["Hf", 0.4252, 0.1481, 0.3201], ["Ga", 0.4267, 0.5466, 0.4603], ["Hf", 0.5841, 0.1986, 0.0411], ["O", 0.4233, 0.5363, 0.1523], ["O", 0.0516, 0.5041, 0.7142], ["O", 0.4237, 0.3214, 0.0397], ["Hf", 0.8547, 0.1887, 0.8885], ["O", 0.3177, 0.0357, 0.2167], ["O", 0.826, 0.8491, 0.6227], ["O", 0.4682, 0.5404, 0.6064], ["Hf", 0.995, 0.8269, 0.5203], ["Ga", 0.4015, 0.0358, 0.8459], ["O", 0.1191, 0.3669, 0.2742], ["O", 0.921, 0.7046, 0.4012], ["Ga", 0.9061, 0.8173, 0.268], ["O", 0.9502, 0.1601, 0.736], ["Ga", 0.8907, 0.0713, 0.4117], ["O", 0.8928, 0.3708, 0.6065], ["Hf", 0.2875, 0.123, 0.6008], ["O", 0.7896, 0.5872, 0.5501], ["O", 0.2901, 0.1128, 0.9418], ["Hf", 0.8792, 0.6936, 0.0339], ["O", 0.5313, 0.634, 0.9453], ["O", 0.6146, 0.7366, 0.694], ["O", 0.5415, 0.0079, 0.3746], ["O", 0.5807, 0.5182, 0.3797], ["O", 0.1025, 0.0531, 0.1556], ["O", 0.7139, 0.7782, 0.9715], ["Ga", 0.0714, 0.4407, 0.9754], ["O", 0.6348, 0.7803, 0.4398], ["O", 0.5295, 0.1367, 0.8791], ["O", 0.2508, 0.8405, 0.3009], ["O", 0.7436, 0.1213, 0.0142], ["O", 0.0131, 0.1487, 0.3449], ["Hf", 0.0231, 0.2217, 0.1708], ["Hf", 0.3362, 0.7003, 0.2149], ["Hf", 0.0274, 0.5419, 0.2827], ["O", 0.1746, 0.7867, 0.5588], ["Hf", 0.8066, 0.4091, 0.1488], ["O", 0.3099, 0.9892, 0.7192], ["O", 0.5064, 0.7769, 0.1975], ["O", 0.0406, 0.4892, 0.4512], ["O", 0.7753, 0.1496, 0.5148], ["Hf", 0.7335, 0.6315, 0.3912], ["O", 0.3691, 0.2255, 0.7502], ["Hf", 0.5393, 0.8034, 0.031], ["Ga", 0.7533, 0.2949, 0.6111], ["Hf", 0.3002, 0.3, 0.9103], ["O", 0.898, 0.3693, 0.8643], ["O", 0.13, 0.3258, 0.8601], ["O", 0.369, 0.7061, 0.7715], ["O", 0.3258, 0.7508, 0.0524], ["Hf", 0.5144, 0.5952, 0.7542], ["Ga", 0.7776, 0.4833, 0.86], ["O", 0.4263, 0.1497, 0.5126], ["Hf", 0.526, 0.4736, 0.0165], ["Hf", 0.2827, 0.4108, 0.1714], ["O", 0.7699, 0.5355, 0.0205], ["Ga", 0.2822, 0.8188, 0.6826], ["O", 0.2352, 0.9909, 0.4853], ["O", 0.4095, 0.8304, 0.5712], ["O", 0.8345, 0.4992, 0.2934], ["Hf", 0.1677, 0.3421, 0.4412], ["O", 0.6292, 0.0018, 0.6101], ["O", 0.5086, 0.1335, 0.1659], ["O", 0.6249, 0.3757, 0.1533], ["Hf", 0.0239, 0.6838, 0.8049], ["Ga", 0.2978, 0.8216, 0.4517], ["O", 0.4409, 0.4286, 0.8538], ["O", 0.6469, 0.3394, 0.9378], ["Ga", 0.5959, 0.1295, 0.5001], ["O", 0.9772, 0.1858, 0.0054], ["O", 0.3001, 0.4423, 0.4557], ["O", 0.5915, 0.2332, 0.3709], ["Hf", 0.0289, 0.3211, 0.7179], ["Ga", 0.2478, 0.0941, 0.0902], ["Hf", 0.6377, 0.8861, 0.2821], ["Ga", 0.3045, 0.7758, 0.9062], ["Ga", 0.951, 0.532, 0.5814], ["Ga", 0.5722, 0.8462, 0.5781], ["O", 0.9749, 0.6726, 0.1799], ["O", 0.0284, 0.8962, 0.3559], ["O", 0.5907, 0.2846, 0.6019], ["O", 0.1547, 0.2582, 0.599], ["Ga", 0.5607, 0.3702, 0.3028], ["O", 0.8367, 0.6208, 0.7957], ["O", 0.8005, 0.9554, 0.3327], ["Hf", 0.795, 0.9389, 0.9966], ["O", 0.85, 0.2552, 0.201], ["O", 0.7488, 0.7309, 0.2469], ["O", 0.7282, 0.2066, 0.7469], ["O", 0.9529, 0.0053, 0.5469], ["Ga", 0.7774, 0.7037, 0.6756], ["O", 0.3744, 0.6756, 0.3869], ["O", 0.4347, 0.8959, 0.92], ["O", 0.6518, 0.4619, 0.7594], ["O", 0.4015, 0.3291, 0.2744], ["Hf", 0.8112, 0.0303, 0.6643], ["O", 0.244, 0.1853, 0.379], ["O", 0.982, 0.6966, 0.6372], ["Hf", 0.1631, 0.0158, 0.3216], ["O", 0.0167, 0.5912, 0.9486], ["O", 0.6433, 0.9353, 0.1117], ["O", 0.8205, 0.0035, 0.8343], ["O", 0.8916, 0.8718, 0.1175], ["O", 0.2041, 0.2576, 0.0954], ["O", 0.2351, 0.459, 0.0074]]}, "run_times": ["r²SCAN and HSE06 on the channel in our DFT code, 2 runs (3 to 12 atoms): 22 to 28 s each on 16 vCPUs (AMD EPYC, Intel Xeon).", "melt, quench and vibrations of the glass with PET-MAD, 6 runs (112 atoms): 1,640 to 2,486 s each on 4 vCPUs (AMD EPYC).", "r²SCAN relaxation of the glass in our DFT code, 6 runs (112 atoms): 163 to 326 s each on 16 vCPUs (AMD EPYC, Intel Xeon).", "levels of the glass in our DFT code, once with HSE06 and twice with dielectric-dependent PBE0, 6 runs (112 atoms): 487 to 642 s each on 16 vCPUs (AMD EPYC).", "melt and quench of the film with PET-MAD, 16 runs (124 atoms): 1,944 to 6,190 s each on 4 vCPUs (AMD EPYC).", "relaxation of the sheet on the film with PET-MAD and D3, 16 runs (160 atoms): 396 to 737 s each on 4 vCPUs (AMD EPYC, Intel Xeon).", "r²SCAN+rVV10 relaxation of the stack in our DFT code, 16 runs (160 atoms): 82 to 145 s each on 16 vCPUs (AMD EPYC, Intel Xeon)."]}